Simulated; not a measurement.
{"formula": "MgFe3Ru3P4", "space_group": "P-6m2", "property": "plasma frequency and Fermi velocity", "method": {"name": "r²SCAN", "program": "The DFT code and BoltzTraP2 26.3.1", "known_error": "In our tests on 28 metals, its plasma frequencies missed the measured ones by 13% in the median and were mostly too high, most of all in the magnets Fe and FeSn, at 1.7 and 2.6 times the measured."}, "notes": ["BoltzTraP2 interpolated the bands from 882 irreducible k-points. The sums over the Fermi surface are at 300 K, without spin–orbit coupling, averaged over magnetic domains. The plasma frequency is Drude's, unscreened. All electrons are taken to have one mean free path λ, which isn't calculated. Correlations that make electrons heavier are left out.", "These are the figures of the magnetic order that is given, and can change much with that order.", "The remaining notes are on the crystal's structure and ground state.", "r²SCAN puts the magnetic metals Cr, Fe and Co too low in energy beside many of their compounds, so one that has been made can seem unstable, most of all where that element is among its competing phases.", "r²SCAN can give a metal moments that are too large, or that the real one lacks, and can choose the wrong order."], "caution": "The crystal's structure or ground state is in some doubt; see the notes after the results.", "values": {"plasma_frequency_eV": 1.76, "rms_fermi_velocity_1e5_m_per_s": 1.63, "resistivity_times_mean_free_path_1e-16_ohm_m2": 30.0, "lowest_plasma_frequency_eV": 1.49, "highest_plasma_frequency_eV": 2.2, "resistivity_times_mean_free_path_along_best_axis_1e-16_ohm_m2": 21.3, "resistivity_times_mean_free_path_along_worst_axis_1e-16_ohm_m2": 37.8}, "structure": {"cell": {"a": 6.88, "c": 3.451}, "sites": [["Mg", "1a", 0, 0, 0], ["Fe", "3k", 0.1976, 0.8024, 0.5], ["Ru", "3j", 0.5328, 0.4672, 0], ["P", "1c", "1/3", "2/3", 0], ["P", "3k", 0.8185, 0.1815, 0.5]], "relaxed_in": "r²SCAN", "starting_structure": "a calculated one from the Open Quantum Materials Database"}, "ground_state": {"method": "r²SCAN", "program": "dft", "energy_above_hull_meV_per_atom": 87, "magnetic_order": "antiferromagnetic"}, "notes_on_the_results": {"notes": ["The plasma frequency is 1.49 eV in the ab plane and 2.20 along c, with a root mean square of 1.76. On their own k-mesh, these sums have 0.57 states per eV and atom at the Fermi level.", "The resistivity times λ is 37.8 × 10⁻¹⁶ Ω m² in the ab plane and 21.3 along c, with a harmonic mean of 30.0.", "The remaining notes are on the crystal's structure and ground state.", "A non-collinear magnetic order, of which none was calculated, is likely to be lower.", "In its magnetic order, a distortion strains the crystal by up to 0.5% and shifts atoms by up to 0.02 Å, which is averaged out in the structure that is given."]}, "run_times": {"this_property": ["r²SCAN single point with band energies, 9 runs (22 atoms, 300 k-points, spin-polarised): from 31 s (bands at 60 k-points) to 4.5 min (bands at 320 k-points) on 16 vCPUs, summing to 23 min.", "BoltzTraP2, band interpolation and Boltzmann transport, 4 runs (22 atoms, 18 bands): from 5 s (60 irreducible k-points) to 11 s (882 irreducible k-points) on 4 vCPUs (AMD EPYC), summing to 26 s.", "Together these used 6.3 vCPU-hours."]}}